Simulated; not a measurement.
{"formula": "Mn3Cr3Te2O16", "space_group": "P1", "property": "Bader charges", "method": {"name": "r²SCAN+U (U = 1.7 eV on Mn and 1 eV on Cr), with Bader's analysis of the density", "program": "our DFT code", "known_error": "In our tests on over 100 crystals, our DFT code's and VASP's mean charges of an element differed by 0.01 e in the median, and by about 0.3 e at most, in perchlorates, where our DFT code's match a calculation with all the electrons."}, "notes": ["Sites are numbered by element in the order of the structure's list, and are given only where an element's atoms differ by 0.05 e or more.", "A Bader charge is not an oxidation state: in a salt it's usually smaller, and in an alloy it also counts how the atoms share the space.", "Our own script averages the atoms' charges, and gives any maximum of the density on a bond between two like atoms of a non-metal or metalloid to those atoms.", "The values leave out spin–orbit coupling.", "The remaining notes are on the crystal's structure and ground state.", "In our tests on oxides, the gap in r²SCAN with a U missed measured ones by 0.5 eV on average, and was about as often too wide as too narrow.", "r²SCAN+U can choose the wrong magnetic order, or give one to a crystal that really has none."], "caution": "The crystal's structure or ground state is in some doubt; see the notes after the results.", "values": {"mean_charges_e": {"Mn": 1.95, "Cr": 1.89, "Te": 3.39, "O": -1.14}, "charges_of_unlike_sites_e": {"Mn1": 1.99, "Mn2": 1.85, "Mn3": 2.0, "O1": -1.1, "O2": -1.2, "O3": -1.1, "O4": -1.15, "O5": -1.16, "O6": -1.09, "O7": -1.19, "O8": -1.09, "O9": -1.22, "O10": -1.18, "O11": -1.08, "O12": -1.08, "O13": -1.11, "O14": -1.09, "O15": -1.2, "O16": -1.23}, "mean_basin_volumes_Å3": {"Mn": 7.2, "Cr": 7.8, "Te": 8.8, "O": 12.9}}, "structure": {"cell": {"a": 5.828, "b": 5.858, "c": 9.082, "alpha": 88.86, "beta": 89.89, "gamma": 60.43}, "sites": [["Mn", "1a", 0, 0, 0], ["Mn", "1a", 0.1568, 0.6682, 0.5035], ["Mn", "1a", 0.657, 0.1718, 0.4988], ["Cr", "1a", 0.0016, 0.4916, 0.9994], ["Cr", "1a", 0.4961, 0.9985, 0.0008], ["Cr", "1a", 0.6537, 0.6654, 0.4997], ["Te", "1a", 0.1589, 0.1718, 0.7246], ["Te", "1a", 0.5023, 0.4931, 0.2221], ["O", "1a", 0.1623, 0.1547, 0.1027], ["O", "1a", 0.1788, 0.6562, 0.1114], ["O", "1a", 0.3024, 0.8744, 0.8697], ["O", "1a", 0.3099, 0.3093, 0.8653], ["O", "1a", 0.3535, 0.7803, 0.3611], ["O", "1a", 0.3753, 0.3198, 0.3594], ["O", "1a", 0.4787, 0.0088, 0.6104], ["O", "1a", 0.488, 0.488, 0.5997], ["O", "1a", 0.6681, 0.6545, 0.1164], ["O", "1a", 0.6695, 0.1724, 0.1111], ["O", "1a", 0.7909, 0.3469, 0.3746], ["O", "1a", 0.8274, 0.8435, 0.4088], ["O", "1a", 0.8356, 0.8378, 0.9056], ["O", "1a", 0.8702, 0.3054, 0.8723], ["O", "1a", 0.9877, 0.0235, 0.616], ["O", "1a", 0.9915, 0.4963, 0.6183]], "relaxed_in": "r²SCAN+U (U = 1.7 eV on Mn and 1 eV on Cr)", "starting_structure": "a calculated one from the Alexandria database"}, "ground_state": {"method": "r²SCAN+U", "program": "our DFT code", "energy_above_hull_meV_per_atom": 100, "magnetic_order": "ferromagnetic"}, "notes_on_the_results": {"notes": ["The remaining notes are on the crystal's structure and ground state.", "The crystal's relaxation began in space group Cm with 24 atoms in the primitive cell, and didn't keep that symmetry."]}, "run_times": {"this_property": ["Our DFT code, r²SCAN+U single point with Bader charges (24 atoms, 384 k-points, spin-polarised): 8.2 min on 16 vCPUs (AMD EPYC)."]}}